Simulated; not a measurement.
{"step": "BCl2* → BCl* + Cl*", "face": "Mo(321)", "about": "Part of a network of reactions for the thermal atomic layer deposition of Mo on itself. The slab was cut from the crystal at rev-vdW-DF2's lattice (a = 3.149 Å), and is 8.2 Å thick, with its lowest 45% of atoms held. It has narrow (110) terraces, between close-packed steps. In rev-vdW-DF2's tests of this slab with Cl, CO and an adatom, a finer k-mesh than the energies' moved an energy of adsorption by up to 0.02 eV (0.9%), a wider cell (where the site was the same) by 0.010 eV (0.5%), and more held layers by 0.007 eV (0.4%), where the percentages are of those energies' mean size.", "method": "Plane-wave PAW DFT in our DFT code. rev-vdW-DF2 made the structures and vibrations, from starts that learned potentials proposed, and r²SCAN+rVV10, optB88-vdW and RPBE are single points on those structures. optB88-vdW is close kin to rev-vdW-DF2, so their agreement shows little, and RPBE has no dispersion, so it binds large fragments too weakly. A star marks what is adsorbed. Each fragment is alone in its cell on a clean face, where a film that grows is crowded and rough. Energies are electronic, with no zero-point energy unless they say so. The slab is Mo66, with its lowest 30 atoms held, in a cell of 1.11 nm² by 25 Å, with a dipole correction. Its k-mesh is 2×2 shifted for structures and 3×3 for energies, which are extrapolated from a Gaussian smearing of 0.2 eV. Each energy had a search for lower electronic states. rev-vdW-DF2's also tested for a magnet, and the other methods have spin only where it found one. Wavenumbers are with the slab held still, so by the reduced mass the stretch of a bond to one of its atoms is too low, by up to about half where that atom is much the lighter. Reactants and products are each at their lowest found, and apart, from runs that aren't among those timed here. Atoms count as bonded within 1.22 times the sum of their covalent radii plus 0.1 Å, and hollows of different stacking aren't told apart.", "search": "The learned potential PET-MAD began 18 scans and 40 guesses with the bonds half made, and refined the lowest, which it also tried at 24 other places. Another learned potential climbed from 32 copies of the lowest tops. DFT tried 3 of the lowest paths, and a lower one may exist. Moves between sites and conformers are taken to be faster than the step. One calculator jumped between all these structures, which is the likely cause of any warning on its trajectory's energy.", "known_errors": ["Against 15 barriers of small molecules on Ru, Rh, Ir and NiAl, derived from measurements (three are those of functionals that match molecular beams, one of them RPBE), the mean absolute error was 0.41 eV (46% of the mean size) in rev-vdW-DF2, 0.50 (55%) in r²SCAN+rVV10, 0.35 (39%) in optB88-vdW and 0.16 (18%) in RPBE. On average rev-vdW-DF2 put the 7 from the gas 0.56 eV (77%) too low, the 5 splittings on the surface 0.29 eV (31%) too low and the 3 recombinations 0.28 eV (22%) too high. In rev-vdW-DF2, 29 differences between them of over 0.2 eV (0.87 on average) were 58% off, and 86% had the right sign. So rev-vdW-DF2 missed our pass mark (0.2 eV and 25%, with differences under 50% off and 85% right in sign). RPBE met it. Trends between faces are barely tested. No measured case had a halogen, a precursor or a large ligand, or was on Mo or a silicide.", "A random 162 steps were searched again on PET-MAD alone, about three times as hard and from another seed. In rev-vdW-DF2 its top was over 0.1 eV lower (about 14% of a typical barrier) in 24, and that much higher in 11. Only 10 of the lower ones were converged saddles that lead to the products, and those were at most 0.5 eV lower.", "As a test of the program alone, VASP made r²SCAN+rVV10 single points on the same structures for 1099 steps of smaller fragments without spin. Its barriers differed from our DFT code's by a mean 0.004 eV (0.6% of their mean size), and by at most 0.03."], "outcome": "On the lowest proposed path DFT found no saddle, and its start relaxed straight to the products. The top is no stationary point: DFT relaxed it with its reacting coordinates held where PET-MAD's path was highest, and with springs on any other bond within the adsorbate that was about to part.", "rates": {"about": "By transition-state theory, at kT/h over the highest in free energy of the top and the two sides, with no tunnelling, diffusion or count of equivalent paths. Where two fragments meet, a constant is per site, and is to be multiplied by both coverages. The adsorbate's atoms vibrate harmonically on a rigid slab, with imaginary modes and those under 50 cm⁻¹ raised to that, which understates the entropy of what is loosely bound.", "°C": [200, 300, 400], "backward": {"rev-vdW-DF2_zero_point_change_to_the_top_eV": -0.02, "rev-vdW-DF2_prefactor_over_the_top_at_300_°C_per_s": "3.0e+12", "log10_rate_constant_per_s": {"rev-vdW-DF2": [-7.0, -3.6, -1.2], "r²SCAN+rVV10": [-9.4, -5.5, -2.9], "optB88-vdW": [-7.0, -3.6, -1.2], "RPBE": [-9.4, -5.6, -2.9], "range": [2.4, 2.0, 1.7], "range_without_RPBE": [2.4, 1.9, 1.7]}}}, "in_rev-vdW-DF2": {"apart": {"BCl*": "B to 4 Mo; Cl to 1 Mo", "Cl*": "Cl to 2 Mo"}, "along_the_path": {"top": {"eV_against_the_top_on_the_structures_mesh": 0.0, "parting_Cl1–B2_Å": 2.1, "bonded": "Cl to 2 Mo; B to 3 Mo; Cl to 1 Mo"}, "after": {"eV_against_the_top_on_the_structures_mesh": -1.2, "parting_Cl1–B2_Å": 3.98, "bonded": "Cl to 3 Mo; B to 4 Mo; Cl to 1 Mo"}}, "at_the_top": {"bonds_to_the_slab_Å": {"Cl1–Mo(s)": [2.65, 2.8], "B2–Mo(s)": [2.24, 2.33, 2.55], "Cl3–Mo(s)": [2.54]}, "own_bonds_Å": {"Cl1–B2": 2.1, "B2–Cl3": 1.89}, "bader_charge_e": -1.02, "bader_charges_e": {"Cl1": -0.6, "B2": 0.24, "Cl3": -0.66}, "work_function_eV": {"clean": 4.45, "with_it": 4.46}, "d_band_centre_of_the_bonded_atoms_when_clean_eV": -0.19, "largest_move_of_a_slab_atom_Å": 0.15, "wavenumbers_cm-1": "97i 80 111 122 177 193 262 342 602", "structure_Å": "Cl1 0.00 0.00 1.29; B2 -1.46 1.34 0.60; Cl3 -2.70 1.38 2.03; Mo(s) 1.24 1.34 -0.64; Mo(s) -1.64 -1.87 0.02; Mo(s) -1.70 0.78 -1.55; Mo(s) -0.73 3.16 -0.67; Mo(s) -3.58 0.05 0.06"}}, "notes": ["BCl2* has no energy, as it relaxed to BCl* + Cl*.", "Another path has a saddle in rev-vdW-DF2, at +0.19 eV from this top."], "run_times": ["a search for a fragment's poses with the learned potential PET-MAD (69 atoms): 460 s on 16 vCPUs (Intel Xeon).", "a search for a step's saddles with the learned potential PET-MAD (69 atoms): 492 s on 16 vCPUs (AMD EPYC).", "rev-vdW-DF2 search for a saddle and its ends in our DFT code, with the learned potential PET-MAD choosing the steps, 2 runs (69 atoms): 870 to 1,777 s each on 16 vCPUs (Intel Xeon).", "rev-vdW-DF2 relaxation of a slab in our DFT code (66 atoms): 29 s on 16 vCPUs (AMD EPYC).", "rev-vdW-DF2 single point on a slab in our DFT code, with a search for lower electronic states, 3 runs (66 to 69 atoms): 16 to 1,145 s each on 16 vCPUs (AMD EPYC, Intel Xeon).", "r²SCAN+rVV10 single point on a slab in our DFT code, with a search for lower electronic states, 2 runs (66 to 69 atoms): 117 to 124 s each on 16 vCPUs (AMD EPYC).", "optB88-vdW single point on a slab in our DFT code, with a search for lower electronic states, 2 runs (66 to 69 atoms): 36 to 47 s each on 16 vCPUs (AMD EPYC).", "RPBE single point on a slab in our DFT code, with a search for lower electronic states, 2 runs (66 to 69 atoms): 34 to 107 s each on 16 vCPUs (AMD EPYC, Intel Xeon).", "searches for saddles and their ends with a learned potential, and not DFT (69 atoms): 27 s on one shared H100.", "rev-vdW-DF2 force constants of an adsorbate by finite differences in our DFT code (69 atoms): 702 s on 16 vCPUs (Intel Xeon)."]}